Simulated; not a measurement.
{"film": "amorphous In–Ga–Zn oxide (In:Ga:Zn = 10:1:1)", "defect": "one added H", "series": "Added H atoms in amorphous In–Ga–Zn oxide (In:Ga:Zn = 10:1:1), from site to site", "method": "Plane-wave PAW DFT in our DFT code, at the one k-point (¼, ¼, ¼) and at the film's own fixed lattice. r²SCAN found the structures, with the middle of a smooth cutoff at 330 eV in the searches and then at 540 eV. HSE06, DD-PBE0 and HISS are single points at those structures, at 510 eV. DD-PBE0 has 1/ε∞ = 0.25 of exact exchange, by the film's calculated ε∞, and HISS is a double range-separated hybrid. An even number of electrons was relaxed without spin, and then tested for a lower magnetic state in r²SCAN, but in the hybrids only at saddles with a narrow gap. \"HSE06, relaxed\" is no single point, but has each structure converged again in HSE06. At each charge DFT relaxed starting structures about the site, and for a full shell that stayed there a learned potential proposed more. The lowest form at the site was taken, which needn't be the lowest in the cell. Where hops were searched, it then settled, step by step, into any lower minimum that it reaches with its electrons kept, either over less than 0.2 eV or, if that minimum is no hop away, by a way no higher than its lowest hop. Values are for the settled form unless they say otherwise. H was searched throughout one sphere, of radius 3.5 Å about an O, so its forms lie at different places. At +1 it's a hydroxyl. At −1 it was searched as H⁻ on metal, and separately as a hydroxyl beside two electrons that metals trap within 4.2 Å of the H, and a level takes the lower of those in each method unless it says otherwise. That second search mostly began by drawing two metals together as the O between them made way. It had no learned potential, hops or settling, so how fast its form arises is unknown, and charge 0 wasn't started from it. A formation energy has the Fermi level at the conduction edge, counts O from ½O₂ and H from ½H₂ at rest, and has Kumagai and Oba's correction for a charge's images. A level (q/q′) is the Fermi level at which those charges tie. Levels are counted from the same method's conduction edge in the perfect cell, with its atoms at rest, so a negative one is in the gap and a positive one in the band. That edge is at Γ, from a 2×2×2 mesh. Electrons that spread over more than a quarter of the atoms are the band's, and give no value. Atoms' shares and charges, lengths and harmonic wavenumbers are r²SCAN's. A free energy adds the ideal gas and three modes for each atom that comes or goes, and no other change in the film's vibrations or edges. To see whether the glass itself had relaxed, each full shell's form was undone, with any missing O put back in the best of up to 25 holes. A form one hop away wasn't, and may include such a gain. It's the end of one of the lowest few hops, and others may end lower. In, Ga and Zn count as bonded to O within 2.65, 2.35 and 2.5 Å, and to H within 2.45, 2.2 and 2.25. A bond to O is broken or made if it passes that by 0.15 Å on both sides. Coordinates are in Å from the O, the vacant site, the H or the middle of two H.", "film's_making": "The film is modelled by 7 cubic, periodic and stoichiometric cells of 177 atoms, with no surface and no hydrogen of their own. A learned potential cooled each from a melt, at 30 K/ps from 1,900 to 700 K, at no pressure. Most compositions were cooled more slowly, but those like this one then tend to crystallise. 1 more of this film's cells was dropped for beginning to crystallise. r²SCAN relaxed the cells to zero pressure, though a cube keeps a shear stress of about 1 GPa, and aged them: it put a vacancy (neutral, and +2) or a proton at each O, or a hydride beside each metal atom, relaxed, undid that and relaxed again, and kept any form that was over 0.04 eV lower with no O–O or metal–metal bond. A wider search can still find lower ones. A sputtered or ALD film isn't made so, and its structure may differ.", "known_errors": "At 34 sites r²SCAN's search was repeated with twice the effort and another seed. Of their 60 forms, 49 kept their energy within 0.05 eV. Seven came out lower, by up to 0.4 eV (about 30% of r²SCAN's gap), and four higher, by up to 0.75. Forms in five compositions were relaxed again in cells eight times as large, in r²SCAN at the lower cutoff and with no new search. Some bare vacancies then gave their electrons to the band, and fell by 0.4 to 1.5 eV (30% of r²SCAN's gap or more), so the small cell can hold forms that a film wouldn't. They were all three neutral ones whose filled level lay within 0.3 eV of the conduction edge, three of 13 from there to 0.7, and seven of nine at +1 within 0.6, but none of 13 deeper forms. With electrons kept at the defect, 39 levels moved by 0.05 eV (root mean square; 4% of that gap), and 81 formation energies by 0.06, but 20 others, in which more than five atoms move over 0.5 Å, by 0.18 (15%). At the same structures, 16 r²SCAN levels differed in VASP by 0.04 eV, and 40 formation energies by 0.07 (root mean squares; 3 and 5% of the gap). From each method's conduction edge, 29 levels lay on average 0.57 eV higher in r²SCAN than in the RPA with G₀W₀'s edge, and 0.40 higher in HSE06 (19 and 14% of G₀W₀'s gap). DD-PBE0's and HISS's differed from the RPA's by 2 and 5% of it (root mean squares), though their gaps are 17% wider. Those tests were made before the hydroxyl was searched at −1. With about twice the starts its energy stayed within 0.05 eV at 17 of 24 sites, fell at six, by up to 0.3 eV (about 25% of r²SCAN's gap), and rose at one, by 0.4. A site then also starts from the whole cell's other minima, which lowered about one in eight, by a median of 0.3 eV and up to 1.2. Others may be missed by as much. In cells eight times as large, 20 forms with two electrons trapped beside one H were relaxed again too. Five of the nine whose filled level lay over r²SCAN's conduction edge or within 0.3 eV of it gave them to the band, but none of 11 deeper ones. With their electrons kept, their levels moved by 0.05 eV (root mean square; 3% of r²SCAN's gap). With the hydroxyl, 13 r²SCAN levels differed in VASP by 0.02 eV (2% of the gap), and 11 lay on average 0.57 eV over the RPA's, HSE06's 0.36 over, DD-PBE0's 0.04 under and HISS's 0.06 over (19, 12, 1 and 2% of G₀W₀'s gap). The correction for images puts its whole charge at the H, which by a model of two point charges lowers its level by about 0.02 eV.", "lab_check": "We found no measured thermodynamic level or formation energy of this defect in an amorphous film, so those and their trends with composition are unchecked. r²SCAN and HSE06 make H a shallow donor in crystalline ZnO, In₂O₃ and β-Ga₂O₃, as H or muonium is observed to be, while DD-PBE0 and HISS put its (+1/−1) level 0.3 eV under β-Ga₂O₃'s conduction edge. In dense amorphous InGaZnO₄ each method makes the lowest H⁺ stabler than the lowest H⁻ up to the conduction edge, in all eight cells, and in HSE06 no neutral atom was stable at any of 58 sites, as measured carriers and muons imply. A hydroxyl beside two trapped electrons, which was searched after that check, is stabler than the cell's lowest H⁺ at the edge in one of them in DD-PBE0 and HISS, and in none in r²SCAN or HSE06. With no bar set, H⁻'s filled level there (at the 50 or so sites where it stood out from the valence band) was on average 27% shallower in HSE06 than a measured state that grows with H but may be OH's, and 3 to 6% deeper in HISS and DD-PBE0. Five of hydrogen's harmonic wavenumbers in crystalline ZnO and In₂O₃ were 5.3% from measured ones in r²SCAN (root mean square, with the stretches' anharmonicity taken out), which just misses our bar of 5%. HSE06's gap of amorphous InGaZnO₄ is 21% under measured ones, and DD-PBE0's and HISS's are 8 to 9% over.", "cell": {"atoms": "In60 Ga6 Zn6 O105", "side_Å": 13.24, "film's_density_g/cm³": 6.57}, "site": "cell 3, site 85, an O that was chosen at random, apart from its cell's others", "cell's_gap_eV": {"r²SCAN": 0.88, "HSE06": 1.93, "DD-PBE0": 2.62, "HISS": 2.84, "HSE06, relaxed": 2.02}, "calculated_static_permittivity_in_the_correction": 14.6, "charges": [{"charge": "+1", "starting_structures": "55, of which 17 went to another place or bonding", "hydrogen_is": "a hydroxyl", "hydrogen": [{"nearest_O_Å": 0.971, "next_O_Å": 2.29, "between_those_O_Å": 3.16, "nearest_O's_metals": "In at 2.23 Å (6 O), In at 2.35 Å (6 O), In at 2.41 Å (6 O)", "Bader_charge_e": 0.56}], "from_the_chosen_site_Å": 0.97, "film's_change": {"furthest_move": "O by 1.09 Å", "move_over_0.5_Å": "2 O and 1 In", "bonds_broken": "3 In–O", "bonds_made": "1 In–O and 1 Zn–O"}, "atoms_within_3.5_Å_xyz": "H 0.00 0.00 0.00; O -0.70 0.59 0.30; O 0.60 -1.93 -1.08; O 0.74 1.29 -1.97; O 1.33 -0.84 1.94; In 0.28 2.50 -0.30; In -0.70 -0.57 2.41; In -0.17 -0.43 -2.57; In -2.88 -0.15 -0.21; O -2.12 -1.63 1.21; O -1.94 -1.27 -1.82; O 1.87 2.16 1.11; In 1.90 -2.45 0.53; In -1.34 -2.86 -0.49", "H's_wavenumbers_cm⁻¹": [3636, 937, 746], "formation_energy_eV": {"r²SCAN": -1.14, "HSE06": -1.04, "DD-PBE0": -0.75, "HISS": -0.75, "HSE06, relaxed": -0.97}, "of_which_the_images'_correction_in_r²SCAN_eV": 0.06, "to_add_for_a_free_energy_eV": {"for its H, against 0.05 bar of H₂": {"100 °C": 0.45}}}, {"charge": "0", "searched_without": "any start from the hydroxyl beside trapped electrons, which with one electron may be a form too, and the lowest", "starting_structures": "2, of which 2 gave electrons to the conduction band", "no_form": "r²SCAN found none here, and the hybrids weren't tried."}, {"charge": "−1", "searched_as": "H⁻ on metal", "starting_structures": "45, of which 7 went to another place or bonding and 18 gave electrons to the conduction band", "hydrogen_is": "H on metal", "hydrogen": [{"nearest_O_Å": 2.411, "its_metals": "In at 1.87 Å (5 O), In at 2.19 Å (5 O)", "Bader_charge_e": -0.44}], "from_the_chosen_site_Å": 2.8, "film's_change": {"furthest_move": "O by 0.66 Å", "move_over_0.5_Å": "2 O", "bonds_made": "1 In–O"}, "atoms_within_3.5_Å_xyz": "H 0.00 0.00 0.00; In 0.72 1.19 -1.25; In -1.77 -0.98 -0.84; O -1.70 1.04 -1.35; In -1.61 1.88 0.70; O 1.63 -1.63 1.27; O 1.57 -0.57 -2.04; O 0.01 1.51 2.17; O -2.57 -0.01 1.08; O -1.24 -2.70 0.23; O 0.14 3.01 -0.14; O 2.62 1.52 -0.12; In 1.26 -0.14 2.89; In 2.56 -1.92 -0.84; O -1.09 -2.21 -2.44", "H's_wavenumbers_cm⁻¹": [1315, 941, 656], "highest_filled_Kohn–Sham_level_with_over_8%_on_H,_where_near_or_over_the_valence_edge_eV": {"r²SCAN": -0.64, "HSE06": -1.41, "DD-PBE0": -2.08, "HISS": -2.15, "HSE06, relaxed": -1.53}, "formation_energy_eV": {"r²SCAN": 2.0, "HSE06": 1.88, "DD-PBE0": 1.57, "HISS": 1.53, "HSE06, relaxed": 1.81}, "of_which_the_images'_correction_in_r²SCAN_eV": 0.1, "a_lower_form_one_hop_away": {"hop": "H moves among the metals", "barrier_in_r²SCAN_eV": 0.92, "formation_energy_eV": {"r²SCAN": 1.44, "HSE06": 1.27, "DD-PBE0": 0.97, "HISS": 0.82, "HSE06, relaxed": 1.23}}, "to_add_for_a_free_energy_eV": {"for its H, against 0.05 bar of H₂": {"100 °C": 0.3}}}, {"charge": "−1", "searched_as": "a hydroxyl beside two trapped electrons", "starting_structures": "91, of which 72 gave electrons to the conduction band, 3 trapped their charge elsewhere in the film and 4 went to another place or bonding", "hydrogen_is": "a hydroxyl", "hydrogen": [{"nearest_O_Å": 0.99, "next_O_Å": 1.57, "between_those_O_Å": 2.56, "nearest_O's_metals": "In at 2.08 Å (5 O), In at 2.20 Å (6 O), In at 2.58 Å (7 O)", "Bader_charge_e": 0.62}], "trapped_electrons": {"of_the_highest_filled_level": "In with 3 O has 19% (and gains 0.65 e), In with 4 O has 10% (and gains 0.37 e)", "closest_of_those_metals": "In–In at 3.13 Å, against 3.43 in the perfect film"}, "from_the_chosen_site_Å": 3.36, "film's_change": {"furthest_move": "O by 2.39 Å", "move_over_0.5_Å": "2 O", "bonds_broken": "2 In–O", "bonds_made": "2 In–O"}, "atoms_within_3.5_Å_xyz": "H 0.00 0.00 0.00; O -0.65 0.57 -0.47; O 0.99 -0.94 0.77; In 0.62 0.55 2.49; In 1.98 -1.22 -1.34; In 0.01 1.98 -1.85; O -1.89 -2.03 -0.28; In -2.45 -0.31 -1.40; In -0.60 -2.55 1.28; O -0.62 2.23 1.78; O 1.95 2.14 -0.65; O -1.19 -0.87 2.63; In -2.22 2.49 0.27; O -3.27 0.66 0.61; O -2.33 1.76 -1.84", "H's_wavenumbers_cm⁻¹": [3102, 1008, 977], "trapped_electrons'_Kohn–Sham_level_eV": {"r²SCAN": -0.14, "HSE06": -0.63, "DD-PBE0": -1.27, "HISS": -1.1, "HSE06, relaxed": -0.8}, "formation_energy_eV": {"r²SCAN": 1.77, "HSE06": 1.65, "DD-PBE0": 1.36, "HISS": 1.49, "HSE06, relaxed": 1.59}, "of_which_the_images'_correction_in_r²SCAN_eV": 0.07, "to_add_for_a_free_energy_eV": {"for its H, against 0.05 bar of H₂": {"100 °C": 0.43}}, "relaxed_at_+1,_in_r²SCAN_at_the_lower_cutoff": {"over_the_form_given_at_+1_eV": 0.42, "film's_furthest_atom_from_its_first_place_Å": 1.04}}], "level_(+1/−1)_from_the_conduction_edge_eV": {"r²SCAN": 1.46, "HSE06": 1.35, "DD-PBE0": 1.05, "HISS": 1.12, "HSE06, relaxed": 1.28}, "that_level_with_each_form_at_−1_eV": {"searched as H⁻ on metal": {"r²SCAN": 1.57, "HSE06": 1.46, "DD-PBE0": 1.16, "HISS": 1.14, "HSE06, relaxed": 1.39}, "searched as a hydroxyl beside two trapped electrons": {"r²SCAN": 1.46, "HSE06": 1.35, "DD-PBE0": 1.05, "HISS": 1.12, "HSE06, relaxed": 1.28}}, "that_level_with_the_lower_forms_one_hop_away_eV": {"r²SCAN": 1.29, "HSE06": 1.16, "DD-PBE0": 0.86, "HISS": 0.79, "HSE06, relaxed": 1.1}, "stable_charge_at_the_conduction_edge,_before_any_hop": {"r²SCAN": "+1", "HSE06": "+1", "DD-PBE0": "+1", "HISS": "+1", "HSE06, relaxed": "+1"}, "those_methods_agree_on_it": true, "notes": ["In the second form at −1, in r²SCAN, the highest filled level lies over the conduction edge or within 0.3 eV of it, so in a larger cell the band may take its electrons.", "In the second form at −1, a start whose charge was trapped further off, and so doesn't count as this defect's, lay 0.2 eV lower in the search."], "note_on_the_runs": "A run of rough relaxations has up to four, with the time of all and the steps of the longest.", "run_times": ["rough r²SCAN relaxations of a search, in our DFT code, 31 runs (177 to 178 atoms): 65 to 714 s each on 8 vCPUs (AMD EPYC, Intel Xeon).", "relaxations with a learned potential, and not DFT, 2 runs (178 atoms): 6 to 7 s each on one shared H100.", "r²SCAN relaxation and single point, in our DFT code, 4 runs (177 to 178 atoms): 276 to 544 s each on 8 vCPUs (AMD EPYC, Intel Xeon).", "single points in HSE06, DD-PBE0, HISS, with the search for lower states, in our DFT code, 3 runs (177 to 178 atoms): 40 to 54 s each on one H200.", "HSE06 relaxation and single point, in our DFT code, 3 runs (177 to 178 atoms): 21 to 31 s each on one H200.", "r²SCAN force constants by finite differences, in our DFT code, 3 runs (178 atoms): 339 to 681 s each on 8 vCPUs (AMD EPYC, Intel Xeon).", "the molecule H₂ in each method, in our DFT code (2 atoms): 65 s on one H200.", "rough r²SCAN relaxations of a search, in our DFT code, 25 runs (177 to 178 atoms): 289 to 4,107 s each on 4 vCPUs (AMD EPYC, Intel Xeon).", "single points in HSE06, DD-PBE0, HISS, with the search for lower states, in our DFT code (178 atoms): 51 s on one H100.", "HSE06 relaxation and single point, in our DFT code (178 atoms): 27 s on one H100.", "single points in r²SCAN, HSE06, DD-PBE0, HISS, with the search for lower states, in our DFT code (177 atoms): 129 s on one H200.", "single points in HSE06, with the search for lower states, in our DFT code (177 atoms): 39 s on one H200."]}